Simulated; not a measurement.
{"formula": "BiNi2InO6", "space_group": "R3", "property": "phonon spectrum", "method": {"name": "harmonic phonons by finite displacements in r²SCAN+U", "program": "The DFT code for the forces and phonopy 4.13 for the interpolation, with our own scripts for the force constants and sums", "known_error": "In our tests of r²SCAN on magnetic insulators, mostly with a U, the highest optical frequency at Γ, without any longitudinal shift, was typically 1% from the measured one and at worst 35% (17 crystals), and the entropy, which lacks the spins' part, up to 22% too low (4)."}, "notes": ["The force constants are from frozen waves at 4 distinct wavevectors, on a superlattice that is at least 10 Å across.", "The LO–TO splitting is from Born charges and ε∞ found by perturbation theory with PBEsol+U, on the crystal as relaxed in PBEsol+U, with a U of 6.2 eV on Ni, so the longitudinal modes and the highest frequency are less sure than the rest.", "The optical frequencies at Γ are without the shift of the longitudinal modes.", "The sums over the modes are given whether or not the crystal survives to each temperature, and leave out anharmonicity, thermal expansion and the spins' part.", "The forces are those of its calculated ferrimagnetic order at 0 K.", "An instability between the calculated wavevectors could be missed, as could a weak one to a uniform strain.", "The Debye temperature is that of a Debye spectrum with the same mean frequency, and can lie far from the usual one, which rests on the sound waves.", "The dispersion's lines are in the reciprocal axes of the conventional cell, and run from Γ up to the wave that doubles the primitive cell. A point with * is interpolated, which is least sure for the lowest branches, and can make a real mode imaginary. At ζ = 0 the longitudinal modes have their shift for that direction.", "Wavevectors q are in the reciprocal axes of the conventional cell.", "The vibrations are calculated without spin–orbit coupling, which can shift them with such heavy atoms.", "The remaining notes are on the crystal's structure and ground state.", "In our tests on oxides of divalent Mn or Ni, the gap in r²SCAN with a U was mostly too narrow, by up to 1.8 eV.", "r²SCAN+U can choose the wrong magnetic order, or give one to a crystal that really has none."], "structure": {"cell": {"a": 5.318, "c": 14.183}, "sites": [["Bi", "3a", 0, 0, 0], ["Ni", "3a", 0, 0, 0.2054], ["Ni", "3a", 0, 0, 0.7039], ["In", "3a", 0, 0, 0.494], ["O", "9b", 0.0382, 0.3579, 0.2731], ["O", "9b", 0.0477, 0.688, 0.7716]], "relaxed_in": "r²SCAN+U (U = 2.4 eV on Ni)", "starting_structure": "a calculated one from the Alexandria database"}, "values": {"has_imaginary_modes": false, "highest_frequency_cm-1": 618, "optical_frequencies_at_gamma_cm-1": [144, 168, 168, 182, 209, 209, 252, 252, 267, 290, 290, 298, 332, 332, 388, 390, 390, 428, 428, 433, 498, 503, 503, 536, 581, 581, 607], "highest_longitudinal_frequency_at_gamma_cm-1": 610, "frequencies_at_zone_boundary_cm-1": {"q = (0, 1/2, 1)": [88, 97, 108, 126, 136, 163, 182, 192, 203, 226, 256, 274, 295, 308, 319, 339, 348, 361, 395, 421, 432, 443, 461, 491, 518, 543, 550, 572, 584, 618], "q = (0, 0, 3/2)": [95, 95, 121, 121, 126, 138, 200, 226, 226, 227, 242, 242, 310, 310, 334, 334, 357, 378, 391, 391, 424, 424, 478, 515, 541, 541, 552, 552, 580, 618], "q = (1/2, 0, 1/2)": [96, 100, 110, 117, 137, 143, 203, 213, 226, 230, 238, 247, 286, 290, 316, 336, 365, 382, 392, 411, 424, 443, 451, 484, 520, 530, 556, 571, 598, 617]}, "dispersion_cm-1": {"(ζ, 0, 0)": {"ζ = 0": [0, 0, 0, 144, 168, 170, 182, 209, 213, 252, 252, 267, 290, 292, 298, 332, 345, 388, 390, 400, 428, 433, 488, 498, 503, 528, 536, 581, 603, 607], "ζ = 3/4*": [80, 87, 115, 133, 142, 144, 190, 203, 220, 236, 247, 256, 298, 306, 319, 336, 357, 368, 393, 416, 425, 440, 466, 492, 526, 531, 560, 563, 588, 617], "ζ = 3/2": [88, 97, 108, 126, 136, 163, 182, 192, 203, 226, 256, 274, 295, 308, 319, 339, 348, 361, 395, 421, 432, 443, 461, 491, 518, 543, 550, 572, 584, 618]}, "(ζ, ζ, 0)": {"ζ = 0": [0, 0, 0, 144, 168, 170, 182, 209, 213, 252, 252, 267, 290, 292, 298, 332, 345, 388, 390, 400, 428, 433, 488, 498, 503, 528, 536, 581, 603, 607], "ζ = 1/3*": [95, 102, 109, 120, 136, 143, 183, 206, 223, 238, 245, 255, 289, 300, 314, 339, 357, 378, 395, 415, 424, 446, 451, 486, 522, 532, 557, 570, 593, 618], "ζ = 1/2": [88, 97, 108, 126, 136, 163, 182, 192, 203, 226, 256, 274, 295, 308, 319, 339, 348, 361, 395, 421, 432, 443, 461, 491, 518, 543, 550, 572, 584, 618]}, "(0, 0, ζ)": {"ζ = 0": [0, 0, 0, 144, 168, 168, 195, 209, 209, 252, 252, 272, 290, 290, 332, 332, 345, 390, 390, 391, 428, 428, 461, 503, 503, 520, 577, 581, 581, 610], "ζ = 3/4*": [57, 58, 90, 141, 148, 150, 191, 215, 217, 248, 251, 255, 292, 307, 326, 341, 350, 387, 388, 394, 426, 428, 469, 515, 517, 517, 571, 574, 578, 614], "ζ = 3/2": [95, 95, 121, 121, 126, 138, 200, 226, 226, 227, 242, 242, 310, 310, 334, 334, 357, 378, 391, 391, 424, 424, 478, 515, 541, 541, 552, 552, 580, 618]}}, "density_of_states": {"bin_width_cm-1": 40, "percent_of_modes": [0, 2, 8, 10, 4, 9, 7, 9, 7, 7, 7, 6, 4, 9, 7, 3]}, "mean_frequency_cm-1": 334, "mean_frequency_by_element_cm-1": {"Bi": 155, "Ni": 226, "In": 168, "O": 428}, "debye_temperature_of_the_mean_frequency_K": 642, "widest_gap_cm-1": 11, "branch_groups": [{"branches": 6, "range_cm-1": [0, 170], "kinetic_energy_percent": {"Bi": 38, "In": 35, "Ni": 17, "O": 10}}, {"branches": 6, "range_cm-1": [179, 274], "kinetic_energy_percent": {"Ni": 70, "In": 11, "O": 11}}, {"branches": 18, "range_cm-1": [285, 618], "kinetic_energy_percent": {"O": 93}}], "zero_point_energy_meV_per_atom": 62.2, "vibrational_free_energy_meV_per_atom": {"50 K": 62, "100 K": 61, "200 K": 52, "298 K": 35, "600 K": -52, "1000 K": -224}, "vibrational_entropy_J_per_K_mol_atoms": {"50 K": 1.1, "100 K": 4.4, "200 K": 12.5, "298 K": 19.6, "600 K": 34.9, "1000 K": 47.1}, "isochoric_heat_capacity_J_per_K_mol_atoms": {"50 K": 2.6, "100 K": 7.7, "200 K": 15.7, "298 K": 19.7, "600 K": 23.4, "1000 K": 24.4}, "isochoric_specific_heat_at_298_K_J_per_g_K": 0.367, "mean_on_site_force_constant_N_per_m": {"Bi": 424, "Ni": 199, "In": 247, "O": 187}, "rms_displacement_along_one_axis_at_298_K_Å": {"Bi": 0.057, "Ni": 0.066, "In": 0.065, "O": 0.074}, "rms_displacement_along_one_axis_at_0_K_Å": {"Bi": 0.026, "Ni": 0.038, "In": 0.033, "O": 0.053}, "rms_displacement_by_axis_at_298_K_Å": {"Bi": {"c": 0.06, "perpendicular to c": 0.056}, "Ni": {"c": 0.069, "perpendicular to c": 0.064}, "In": {"c": 0.069, "perpendicular to c": 0.062}, "O": {"c": 0.078, "perpendicular to c": 0.072}}}, "ground_state": {"method": "r²SCAN+U", "program": "dft", "energy_above_hull_meV_per_atom": 0, "magnetic_order": "ferrimagnetic"}, "notes_on_the_results": {"notes": ["The zone's boundary is listed only where a wave doubles the cell. The softest mode there has 52% of its kinetic energy on Bi, 27% on In, 11% on Ni and 10% on O.", "The remaining notes are on the crystal's structure and ground state.", "Its opposed Ni moments are equal, as in an antiferromagnet, and it counts as ferrimagnetic only because no symmetry relates their sites."]}, "run_times": {"this_property": ["r²SCAN+U single point, 93 runs (spin-polarised): from 17 s (10 atoms, 8×8×8 k-mesh) to 90 s (20 atoms, 256 k-points) on 16 vCPUs, summing to 97 min.", "PBEsol+U single point, 3 runs (10 atoms, spin-polarised): from 10 s (98 k-points) to 29 s (400 k-points) on 4 vCPUs (AMD EPYC), summing to 61 s.", "PBEsol+U relaxation (10 atoms, 196 k-points, spin-polarised, 4 steps): 11 s on 16 vCPUs (AMD EPYC).", "PBEsol+U single point with band energies (10 atoms, 7×7×7 k-mesh, bands at 173 k-points, spin-polarised): 18 s on 16 vCPUs (AMD EPYC).", "PBEsol+U single point with band energies (10 atoms, 7×7×7 k-mesh, bands at 25 k-points, spin-polarised): 22 s on 4 vCPUs (AMD EPYC).", "PBEsol+U DFPT permittivity and Born charges with their ground state (10 atoms, 7×7×7 k-mesh, further k-points of its own for the field's response, spin-polarised): 67 s on 16 vCPUs (AMD EPYC).", "phonopy, phonon spectrum and thermal properties from given force constants (10 atoms): 6 s on 4 vCPUs (AMD EPYC).", "phonopy, phonon density of states from given force constants (10 atoms): 4 s on 4 vCPUs (AMD EPYC).", "phonopy, phonon dispersion from given force constants (10 atoms): 1 s on 4 vCPUs (AMD EPYC).", "Together these used 26 vCPU-hours."]}}